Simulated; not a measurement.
{"material": "amorphous SiO₂/largely crystalline HfO₂ with an oxide layer of 75% Sr and 25% Al", "family": "dipole layers between amorphous silica and largely crystalline hafnia", "design": {"dopant": "Al", "codopant": "Sr", "share": 75}, "added_cations_1e14_per_cm2": {"Al": 1.81, "Sr": 5.44}, "method": "Learned potentials made this structure. NEP89 quenched the two films, and PET-MAD relaxed them, and then, with every mass set to 25 u, melted the middle of the stack at 5000 K, held it at 3200 K for 4.5 ps, cooled it to 1400 K in 9 ps and then to 100 K, and relaxed it. r²SCAN at 500 eV (PAW, Γ point, dipole correction) then relaxed it for up to 12 steps, towards 0.12 eV/Å. Atoms tagged 0 stayed where the potentials put them, and those tagged 2 moved as one body. The undoped stacks' and crystalline oxides' values were calculated beforehand in the DFT code, with the same PAW files. A threshold shift is the vacuum step of a blank, which is the same stack with a layer of HfO₂, less this stack's.", "check_against_measurements": "This method missed its check: for six elements, differences between mean shifts were 0.32 V off, where 0.25 was allowed and predicting no change gives 0.44. That supports a large change's direction, and not its size. The other quantities are unchecked. Measured with Al alone, in other stacks: +40 mV for each 10¹⁴/cm² (Suarez-Segovia et al., IEEE Electron Device Letters), and +0.12 V for 0.56 nm of its oxide (Zheng et al., IEEE Transactions on Electron Devices, 2022). Measured with Sr alone, in other stacks: the most negative of five caps of unknown dose (Kirsch et al., Applied Physics Letters, 2008), whose shifts were 0.25 to 0.6 V in size (Sivasubramani et al., VLSI Symposium 2007).", "limits": "There is no silicon channel, gate metal or fixed charge, and the layer was put at the interface by hand. The potentials have no explicit long-range electrostatics. PET-MAD's energies favour large dipoles more than r²SCAN's do, so it probably exaggerates differences between layers. The slab's free faces can set its gap. The melt's height is fixed by an assumed volume for each oxide, which the added thickness mostly repeats.", "note": "This is one small glass. Its step scatters from glass to glass by 0.6 to 1.2 V, depending on the layer, so only the mean of many is a prediction. A state's shares are as the DFT code divides it among the atoms, and another division would give other shares.", "zero_of_the_shifts": "The blank only adds HfO₂ to HfO₂, which should shift nothing, yet its vacuum step lies 0.26 ± 0.05 V from that of the stack with no layer, for an unknown cause. So the zero of these shifts is unsure by about that much, and those from the blank were mostly more negative than the measured ones.", "threshold_shift_of_all_cells_V": {"mean": -0.864, "standard_error": 0.083, "cells": 128, "mean_from_the_stack_with_no_layer": -0.599}, "r2SCAN": {"vacuum_step_hafnia_less_silica_eV": -1.186, "slab_gap_eV": 4.094, "highest_filled_state_shares": {"O": 0.94, "Si": 0.04, "Hf": 0.0, "Sr": 0.01, "Al": 0.0}, "lowest_empty_state_shares": {"O": 0.4, "Si": 0.0, "Hf": 0.6, "Sr": 0.0, "Al": 0.0}, "threshold_shift_V": -0.229, "largest_force_left_eV_per_angstrom": 0.075, "dopants": {"Al": {"effective_coordination_number": 3.96, "oxygen_bond_angstrom": 1.768, "share_of_its_oxygens_on_Si": 0.75, "share_of_its_oxygens_on_Hf": 0.25}, "Sr": {"effective_coordination_number": 5.04, "oxygen_bond_angstrom": 2.526, "share_of_its_oxygens_on_Si": 0.8, "share_of_its_oxygens_on_Hf": 0.24}}, "Si_O_Si_bridges": 40, "oxygens_on_one_Si": 16, "O_O_bonds": 0}, "structure_from_the_learned_potentials": {"cell_angstrom": [10.5, 10.5, 29.0], "elements": "O O O O O Si Si O Si Si Si O Si Si O O O Si O Si Si O O Si Si Si O O O O O Si O O O O O O O O Si O O O Si O O O O O O O O Si O O O Si Si O Si Si Si O Si O Si O O O O O Hf O O O Hf O Hf O O O O O O O Hf O O O Hf Hf O O O O Hf O O O O O O Hf Hf O Hf O Hf O O Hf O O Hf Hf O O Hf O Hf O Hf O Hf O Hf O O Hf O Hf O O Hf O O O O O O O Hf Hf O Sr Sr Sr O Sr O Al O O Al Sr O O O Sr O", "tags": "10101100000011110010110100110001001100111010000101011100101101001011011021122222121211221221222121211111111222211122211221121112221212122121121111111111111111111", "positions_angstrom": [[9.364, 7.138, 10.353], [6.463, 9.793, 5.317], [8.173, 5.563, 12.496], [7.145, 3.904, 5.698], [3.429, 6.775, 12.297], [9.338, 0.656, 9.049], [5.062, 9.721, 6.155], [4.737, 3.018, 6.241], [2.286, 0.317, 6.234], [1.471, 7.931, 7.503], [6.609, 5.971, 8.59], [3.157, 4.156, 7.971], [1.814, 3.904, 14.191], [8.11, 6.568, 11.265], [1.139, 8.018, 9.089], [2.553, 2.461, 13.733], [5.326, 6.929, 8.215], [5.747, 4.28, 6.432], [1.745, 4.708, 12.718], [3.699, 2.698, 7.43], [10.448, 8.353, 10.243], [4.578, 1.861, 11.36], [3.79, 0.089, 5.598], [3.102, 5.214, 11.968], [8.681, 3.822, 6.265], [6.807, 9.943, 8.584], [9.749, 9.767, 9.75], [7.058, 0.041, 12.235], [4.597, 8.189, 6.045], [6.177, 4.528, 7.983], [0.676, 4.201, 8.609], [3.656, 1.61, 10.037], [8.748, 3.639, 7.885], [8.982, 10.395, 5.378], [0.32, 3.442, 14.502], [6.901, 5.993, 10.185], [1.889, 9.407, 6.946], [8.011, 6.479, 7.869], [9.913, 1.998, 9.765], [7.693, 0.754, 9.027], [2.179, 4.14, 9.283], [4.516, 2.015, 8.649], [5.464, 10.204, 16.221], [9.978, 0.842, 7.594], [9.97, 1.032, 5.978], [5.452, 10.163, 7.694], [8.366, 7.775, 5.555], [2.393, 2.744, 10.103], [2.732, 6.909, 7.251], [0.806, 8.512, 11.546], [0.962, 0.732, 5.37], [6.021, 2.281, 16.442], [3.023, 0.187, 9.948], [6.001, 1.038, 15.398], [9.45, 2.54, 5.618], [2.49, 1.681, 7.108], [5.075, 8.71, 12.321], [7.912, 9.303, 5.896], [6.503, 9.156, 11.646], [6.305, 9.255, 9.984], [9.066, 6.73, 6.609], [3.921, 8.009, 13.338], [4.341, 6.862, 6.906], [4.889, 5.607, 6.001], [8.109, 0.792, 13.297], [9.337, 5.275, 5.928], [9.739, 3.596, 9.184], [7.555, 7.977, 11.907], [0.046, 7.358, 6.939], [2.691, 5.288, 10.344], [9.118, 4.253, 10.456], [7.828, 9.237, 7.529], [9.632, 9.447, 22.143], [1.67, 6.166, 19.469], [2.782, 9.11, 13.529], [0.245, 0.697, 21.864], [6.963, 7.696, 23.234], [5.812, 2.446, 23.674], [4.372, 2.445, 22.154], [3.004, 9.438, 23.616], [7.323, 6.271, 18.77], [0.56, 5.947, 23.68], [2.694, 4.799, 15.187], [5.812, 5.95, 23.674], [3.908, 4.139, 18.115], [9.174, 2.448, 19.94], [6.964, 4.197, 23.24], [3.003, 5.941, 23.627], [4.169, 9.591, 19.996], [0.245, 4.195, 21.867], [9.629, 2.447, 22.146], [3.006, 7.67, 19.443], [2.967, 0.695, 21.669], [5.492, 4.195, 21.858], [3.004, 2.437, 23.632], [0.872, 9.49, 16.002], [9.631, 5.947, 22.142], [1.443, 2.524, 19.857], [0.56, 2.444, 23.683], [5.262, 5.615, 16.455], [4.745, 7.787, 18.282], [4.03, 2.371, 20.037], [9.58, 0.164, 13.222], [5.148, 2.518, 18.223], [0.736, 6.111, 17.27], [6.358, 1.008, 18.998], [0.288, 9.719, 17.771], [5.494, 7.693, 21.848], [4.375, 5.943, 22.153], [2.97, 7.683, 21.668], [8.251, 2.45, 23.611], [8.623, 7.675, 19.464], [10.374, 6.247, 15.572], [4.155, 5.906, 20.028], [1.712, 7.692, 23.253], [1.71, 4.192, 23.259], [8.22, 4.197, 21.655], [2.578, 6.827, 17.062], [5.409, 5.751, 18.339], [8.22, 0.701, 21.654], [6.961, 0.697, 23.237], [9.464, 5.897, 20.07], [2.685, 0.78, 19.527], [8.251, 9.447, 23.604], [2.541, 4.308, 19.553], [1.187, 4.178, 17.892], [8.188, 0.515, 19.528], [2.968, 4.184, 21.675], [0.561, 9.444, 23.681], [4.377, 9.443, 22.145], [9.35, 0.738, 17.914], [1.712, 0.693, 23.255], [3.948, 0.787, 17.952], [0.248, 7.697, 21.859], [8.239, 4.396, 19.431], [5.812, 9.447, 23.667], [8.252, 5.95, 23.606], [9.521, 9.499, 20.034], [8.222, 7.694, 21.652], [7.267, 9.157, 18.873], [6.355, 3.935, 19.025], [5.49, 0.697, 21.852], [0.074, 2.532, 18.322], [5.401, 9.723, 18.228], [9.117, 3.918, 17.755], [6.928, 3.584, 11.279], [0.247, 8.507, 13.881], [3.088, 8.542, 10.533], [4.32, 4.222, 12.418], [2.871, 0.271, 15.387], [1.377, 1.02, 17.837], [3.71, 6.112, 15.806], [4.321, 7.312, 14.692], [4.963, 1.476, 14.2], [4.158, 2.472, 12.965], [8.78, 4.61, 14.706], [7.451, 0.663, 14.791], [1.796, 9.308, 19.11], [8.175, 2.374, 12.903], [0.117, 2.235, 12.256], [10.052, 7.727, 18.041]]}, "structure_after_r2SCAN": {"cell_angstrom": [10.5, 10.5, 29.0], "elements": "O O O O O Si Si O Si Si Si O Si Si O O O Si O Si Si O O Si Si Si O O O O O Si O O O O O O O O Si O O O Si O O O O O O O O Si O O O Si Si O Si Si Si O Si O Si O O O O O Hf O O O Hf O Hf O O O O O O O Hf O O O Hf Hf O O O O Hf O O O O O O Hf Hf O Hf O Hf O O Hf O O Hf Hf O O Hf O Hf O Hf O Hf O Hf O O Hf O Hf O O Hf O O O O O O O Hf Hf O Sr Sr Sr O Sr O Al O O Al Sr O O O Sr O", "tags": "10101100000011110010110100110001001100111010000101011100101101001011011021122222121211221221222121211111111222211122211221121112221212122121121111111111111111111", "positions_angstrom": [[9.373, 7.144, 10.298], [6.463, 9.793, 5.317], [8.181, 5.6, 12.474], [7.145, 3.904, 5.698], [3.52, 6.889, 12.204], [9.33, 0.669, 9.047], [5.062, 9.721, 6.155], [4.737, 3.018, 6.241], [2.286, 0.317, 6.234], [1.471, 7.931, 7.503], [6.609, 5.971, 8.59], [3.157, 4.156, 7.971], [1.944, 4.051, 14.124], [8.137, 6.6, 11.242], [1.14, 8.042, 9.074], [2.656, 2.599, 13.639], [5.326, 6.929, 8.215], [5.747, 4.28, 6.432], [1.805, 4.828, 12.641], [3.699, 2.698, 7.43], [10.446, 8.364, 10.212], [4.606, 1.889, 11.288], [3.79, 0.089, 5.598], [3.144, 5.346, 11.859], [8.681, 3.822, 6.265], [6.807, 9.943, 8.584], [9.728, 9.771, 9.736], [7.222, 0.111, 12.116], [4.597, 8.189, 6.045], [6.177, 4.528, 7.983], [0.676, 4.201, 8.609], [3.627, 1.667, 10.018], [8.748, 3.639, 7.885], [8.982, 10.395, 5.378], [0.476, 3.602, 14.556], [6.911, 6.023, 10.18], [1.889, 9.407, 6.946], [8.011, 6.479, 7.869], [9.905, 2.017, 9.756], [7.686, 0.769, 9.006], [2.178, 4.203, 9.266], [4.516, 2.015, 8.649], [5.577, 10.471, 15.967], [9.978, 0.842, 7.594], [9.97, 1.032, 5.978], [5.452, 10.163, 7.694], [8.366, 7.775, 5.555], [2.412, 2.848, 10.146], [2.732, 6.909, 7.251], [0.824, 8.508, 11.498], [0.962, 0.732, 5.37], [6.262, 2.56, 16.158], [2.893, 0.299, 9.921], [6.184, 1.276, 15.167], [9.45, 2.54, 5.618], [2.49, 1.681, 7.108], [5.168, 8.856, 12.245], [7.912, 9.303, 5.896], [6.61, 9.221, 11.599], [6.349, 9.238, 9.96], [9.066, 6.73, 6.609], [4.0, 8.166, 13.206], [4.341, 6.862, 6.906], [4.889, 5.607, 6.001], [8.285, 0.886, 13.148], [9.337, 5.275, 5.928], [9.743, 3.607, 9.172], [7.63, 8.025, 11.89], [0.046, 7.358, 6.939], [2.68, 5.411, 10.258], [9.16, 4.302, 10.438], [7.828, 9.237, 7.529], [9.788, 9.864, 21.806], [1.825, 6.548, 19.216], [2.85, 9.264, 13.306], [0.4, 1.115, 21.527], [7.119, 8.114, 22.897], [5.968, 2.864, 23.336], [4.528, 2.862, 21.817], [3.16, 9.856, 23.279], [7.5, 6.666, 18.466], [0.716, 6.365, 23.342], [2.922, 4.958, 15.005], [5.968, 6.368, 23.336], [4.08, 4.526, 17.796], [9.346, 2.868, 19.588], [7.12, 4.615, 22.902], [3.158, 6.359, 23.29], [4.325, 9.992, 19.675], [0.401, 4.613, 21.53], [9.785, 2.865, 21.809], [3.158, 8.039, 19.116], [3.122, 1.113, 21.331], [5.648, 4.612, 21.521], [3.159, 2.855, 23.295], [1.052, 9.76, 15.781], [9.786, 6.365, 21.805], [1.596, 2.895, 19.524], [0.716, 2.862, 23.346], [5.503, 5.888, 16.184], [4.915, 8.16, 17.981], [4.187, 2.787, 19.7], [9.759, 0.28, 13.076], [5.327, 2.906, 17.896], [0.864, 6.476, 17.058], [6.505, 1.4, 18.718], [0.428, 10.109, 17.505], [5.649, 8.111, 21.511], [4.531, 6.361, 21.816], [3.126, 8.1, 21.331], [8.407, 2.868, 23.274], [8.774, 8.081, 19.15], [10.544, 6.527, 15.343], [4.317, 6.294, 19.709], [1.868, 8.11, 22.916], [1.866, 4.61, 22.922], [8.376, 4.614, 21.317], [2.746, 7.094, 16.836], [5.599, 6.138, 18.05], [8.376, 1.119, 21.317], [7.116, 1.115, 22.9], [9.64, 6.306, 19.732], [2.848, 1.175, 19.192], [8.407, 9.865, 23.267], [2.718, 4.679, 19.239], [1.374, 4.564, 17.608], [8.35, 0.936, 19.191], [3.123, 4.602, 21.338], [0.717, 9.862, 23.344], [4.533, 9.861, 21.808], [9.5, 1.151, 17.578], [1.868, 1.11, 22.918], [4.118, 1.188, 17.633], [0.404, 8.115, 21.522], [8.421, 4.799, 19.102], [5.968, 9.864, 23.33], [8.408, 6.368, 23.269], [9.69, 9.919, 19.69], [8.378, 8.112, 21.315], [7.442, 9.568, 18.553], [6.544, 4.317, 18.703], [5.646, 1.114, 21.515], [0.254, 2.917, 17.963], [5.569, 10.094, 17.967], [9.301, 4.36, 17.406], [6.983, 3.636, 11.266], [0.343, 8.633, 13.787], [3.065, 8.665, 10.505], [4.375, 4.342, 12.231], [3.046, 0.449, 15.158], [1.544, 1.392, 17.51], [3.875, 6.295, 15.631], [4.429, 7.556, 14.578], [5.166, 1.719, 13.974], [4.223, 2.636, 12.819], [8.903, 4.801, 14.699], [7.625, 0.776, 14.641], [1.967, 9.69, 18.795], [8.34, 2.463, 12.776], [0.243, 2.391, 12.178], [10.187, 8.128, 17.733]]}, "run_times": ["melt and quench of 2 cells with the learned potential PET-MAD, 64 runs (161 atoms): 2,512 to 5,317 s each on 4 vCPUs (AMD EPYC, Intel Xeon).", "r²SCAN relaxation, 128 runs (161 atoms): 124 to 1,238 s each on 16 vCPUs (AMD EPYC, Intel Xeon).", "HSE06 single point, 4 runs (161 atoms): 548 to 778 s each on 16 vCPUs (AMD EPYC, Intel Xeon)."]}